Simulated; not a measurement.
{"formula": "GdPt2Sn", "space_group": "P6_3/mmc", "property": "Mössbauer parameters", "of": {"nucleus": "119Sn"}, "method": {"name": "r²SCAN", "program": "dft", "known_error": "In our tests its isomer shifts missed 27 measured ones by 0.12 mm/s on average, and its splittings were typically a quarter off, and too large for tin(II)."}, "notes": ["The parameters are for atoms at rest. Velocities are for the γ ray of 23.87 keV. The splitting has the sign of eQVzz, for the excited level's tabulated quadrupole moment Q of −132 mb (Stone, IAEA, INDC(NDS)-0833, 2021).", "The hyperfine field rests on the calculated magnetic order, leaves out its orbital and dipolar parts, and isn't given as a value. At Sb in Pd₂MnSb it was 15% too large (Phys. Rev. C 13, OSTI 7362589).", "The isomer shift is against CaSnO₃ or SnO₂, from the density at the nucleus by a straight line that is fitted to the measured shifts of 27 sites. How well it ranks similar crystals hasn't been tested.", "Spin–orbit coupling is left out, which can move the gradients at and beside Gd, Pt and Sn. In our tests it moved some heavy elements' by next to nothing, and Bi's in Bi₂Se₃ by over half.", "The gradients are those of the magnetic state, whose order, uneven filling of the orbitals or slight distortion can give a site a gradient or an asymmetry that the structure's symmetry forbids.", "The remaining notes are on the crystal's structure and ground state.", "r²SCAN can choose the wrong magnetic order in a metal."], "caution": "The crystal's structure or ground state is in some doubt; see the notes after the results.", "structure": {"cell": {"a": 4.545, "c": 9.158}, "sites": [["Gd", "2c", "1/3", "2/3", 0.25], ["Pt", "4f", "1/3", "2/3", 0.5878], ["Sn", "2a", 0, 0, 0]], "relaxed_in": "r²SCAN", "starting_structure": "a measured one from the Crystallography Open Database"}, "values": {"sites": {"Sn": {"isomer_shift_mm_per_s": 1.53, "quadrupole_splitting_mm_per_s": -1.32, "Vzz_1e21_V_per_m2": 16.0, "asymmetry": 0, "Vzz_axis": "along c", "contact_hyperfine_field_T": null}}}, "ground_state": {"method": "r²SCAN", "program": "dft", "energy_above_hull_meV_per_atom": 0, "magnetic_order": "ferromagnetic", "kind_of_order_is_decided_in_this_method": false}, "notes_on_the_results": {"notes": ["At Sn the calculation gives a contact hyperfine field of −16.2 T, counted as positive along the crystal's net spin moment.", "By Löwdin's projections, Sn's valence shell holds 1.37 s and 2.88 p electrons, of which the p orbital along the axis of Vzz holds 0.87 electrons, and the two across it 1.00 each on average. These counts move charge from anions to cations, so they compare only between sites with like neighbours, and to about 0.03 electron. In our tests an imbalance of under 0.2 electron followed the gradient poorly. In a few test crystals an s electron was worth about +3.6 mm/s of shift, and a p electron −0.4.", "The remaining notes are on the crystal's structure and ground state.", "Learned potentials relaxed some other structures of this formula and put them higher, and DFT didn't calculate them, so one may still be lower.", "The magnetic order is undecided, since the lowest states are too close to rank with confidence."]}, "run_times": {"this_property": ["r²SCAN single point with electric field gradients, 2 runs (8 atoms, spin-polarised): 36 s (1,372 k-points) and 63 s (2,916 k-points) on 16 vCPUs (AMD EPYC).", "r²SCAN single point (8 atoms, 864 k-points, spin-polarised): 91 s on 4 vCPUs (AMD EPYC).", "Together these used 32 vCPU-minutes."]}}